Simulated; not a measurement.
{"formula": "ScInS3", "space_group": "P2_1/m", "property": "Seebeck coefficient against doping and temperature", "of": {"carriers": "holes"}, "method": {"name": "Boltzmann equation at a constant relaxation time, on r²SCAN's bands with spin–orbit coupling and without rVV10", "program": "The DFT code and BoltzTraP2 26.3.1", "known_error": "In our only tests with gaps over 1 eV in r²SCAN, on three oxides and TiCoSb, whose gaps reach 2.2 eV, it fell short of all 14 measured coefficients, typically by a third. Our checks add no k-points between the lines that a note describes, so a value can occasionally be off by several times what they show, above all where many bands cross near an edge, as in a supercell."}, "notes": ["Each mass is that of one parabolic band with as many holes and the same conductivity or Seebeck coefficient.", "The values without an axis are for grains of all orientations side by side. In so low a symmetry the axes are the conductivity's principal ones, which are found anew at each doping and temperature.", "While one sign of carrier conducts, the coefficient depends on how the relaxation time changes with energy, and not on its length. The second set of values has scattering in proportion to the density of states, which in doped crystals missed measurements by more, nearly always falling short, and sometimes had the wrong sign.", "The highest power factor is sought among the dopings of 10¹⁷ to 10²¹ per cm³ that give the coefficient the carriers' own sign, and leave the Fermi level within 0.5 eV of the gap.", "Doping only moves the Fermi level in the static crystal's bands, which is crude at 10²¹ per cm³. Phonon drag and polarons are left out, and whether the crystal can be so doped or so heated isn't calculated.", "The remaining notes are on the crystal's structure and ground state.", "The gap in r²SCAN+rVV10 is typically 20 to 30% too narrow, by our tests."], "caution": "The crystal's structure or ground state is in some doubt; see the notes after the results.", "values": {"net_doping_per_cm3": [1e+18, 1e+19, 1e+20, 1e+21], "seebeck_coefficient_microvolt_per_K": {"300 K": [505, 310, 135, 41], "600 K": [607, 410, 222, 87], "900 K": [677, 479, 286, 129]}, "seebeck_coefficient_with_scattering_by_density_of_states_microvolt_per_K": {"300 K": [449, 254, 82, -23], "600 K": [538, 340, 150, 9], "900 K": [597, 399, 205, 47]}, "seebeck_coefficient_by_axis_microvolt_per_K": {"best conducting": {"300 K": [500, 304, 129, 19], "600 K": [591, 394, 203, 42], "900 K": [643, 444, 249, 70]}, "second": {"300 K": [537, 341, 167, 91], "600 K": [677, 480, 292, 154], "900 K": [758, 560, 366, 190]}, "third": {"300 K": [502, 306, 128, -3], "600 K": [588, 391, 199, 59], "900 K": [661, 463, 271, 139]}}, "conductivity_over_relaxation_time_1e18_per_ohm_m_s": {"300 K": [0.033, 0.33, 2.9, 16], "600 K": [0.025, 0.25, 2.3, 14], "900 K": [0.018, 0.18, 1.8, 13]}, "conductivity_over_relaxation_time_by_axis_1e18_per_ohm_m_s": {"best conducting": {"300 K": [0.074, 0.73, 6.4, 28], "600 K": [0.051, 0.51, 4.6, 23], "900 K": [0.034, 0.34, 3.2, 18]}, "second": {"300 K": [0.013, 0.13, 1.4, 15], "600 K": [0.014, 0.15, 1.5, 16], "900 K": [0.016, 0.16, 1.6, 17]}, "third": {"300 K": [0.012, 0.12, 1.1, 3.5], "600 K": [0.0084, 0.083, 0.74, 3.3], "900 K": [0.0057, 0.056, 0.53, 3.2]}}, "undoped_seebeck_coefficient_microvolt_per_K": {"900 K": -100}, "undoped_seebeck_coefficient_with_scattering_by_density_of_states_microvolt_per_K": {"900 K": 429}, "undoped_seebeck_coefficient_by_axis_microvolt_per_K": {"best conducting": {"900 K": -705}, "second": {"900 K": -282}, "third": {"900 K": 737}}, "undoped_conductivity_over_relaxation_time_1e18_per_ohm_m_s": {"900 K": 2.5e-05}, "undoped_conductivity_over_relaxation_time_by_axis_1e18_per_ohm_m_s": {"best conducting": {"900 K": 2.6e-05}, "second": {"900 K": 2.5e-05}, "third": {"900 K": 2.4e-05}}, "undoped_carriers_of_each_sign_per_cm3": {"900 K": 650000000000000.0}, "fermi_level_below_the_valence_band_top_eV": {"300 K": [-0.09, -0.03, 0.05, 0.22], "600 K": [-0.24, -0.12, 0.01, 0.19], "900 K": [-0.43, -0.25, -0.06, 0.16]}, "conductivity_mass_in_electron_masses": {"300 K": [0.85, 0.86, 0.96, 1.8], "600 K": [1.1, 1.1, 1.2, 2.0], "900 K": [1.5, 1.5, 1.6, 2.2]}, "seebeck_mass_in_electron_masses": {"300 K": [1.1, 1.1, 1.1, 1.4], "600 K": [1.2, 1.2, 1.2, 1.5], "900 K": [1.4, 1.4, 1.4, 1.7]}, "highest_power_factor_over_relaxation_time_1e10_W_per_m_K2_s": {"300 K": 5.4, "600 K": 13, "900 K": 21}, "doping_at_that_power_factor_per_cm3": {"300 K": 8e+19, "600 K": 3e+20, "900 K": 7e+20}, "seebeck_coefficient_at_that_power_factor_microvolt_per_K": {"300 K": 147, "600 K": 154, "900 K": 148}, "gap_of_these_bands_eV": 2.05}, "structure": {"cell": {"a": 6.499, "b": 3.853, "c": 9.941, "beta": 99.94}, "sites": [["Sc", "2e", 0.0118, 0.25, 0.1623], ["In", "2e", 0.5109, 0.25, 0.702], ["S", "2e", 0.1509, 0.25, 0.7251], ["S", "2e", 0.3126, 0.25, 0.3809], ["S", "2e", 0.7738, 0.25, 0.9316]], "relaxed_in": "r²SCAN+rVV10", "starting_structure": "a calculated one from the Alexandria database"}, "ground_state": {"method": "r²SCAN+rVV10", "program": "dft", "energy_above_hull_meV_per_atom": 77, "magnetic_order": "none"}, "notes_on_the_results": {"notes": ["The bands have a gap of 2.05 eV, against a gap of 2.05 eV without spin–orbit coupling.", "Within 0.3 eV of their top, the valence bands have maxima at Γ (one valley) and at Γ (one valley, 0.23 eV lower).", "The sums count the calculated bands' states within 1.2 eV of the band edges, with BoltzTraP2's limit on the Fermi function's argument (fd._FD_XMAX) set to 60. For the second set, our script finds the mean squared velocity at each energy in bins of 0.005 meV, on up to eight randomly shifted k-meshes.", "BoltzTraP2 interpolated the bands from 887 k-points that symmetry leaves distinct, and misses further points near the edges by about 1 meV. The crystal's lattice planes lie up to 9.8 Å apart, so each k-point near a band edge was put on a line of 12 across the zone, at right angles to those planes. As a check, the sums were repeated with lines of half as many, and with a Fourier series that is smoother from one line to the next, each time with other random shifts. That changes the given tables of Seebeck coefficients and conductivities by 2% or less, with a coefficient's size taken as at least 86 μV/K and at most 500.", "The undoped values hang on the gap, and the coefficient above all on the assumption that electrons and holes have the same relaxation time. At 900 K the two sets disagree even in its sign, so the bands alone don't settle it. At 900 K they hold only for a perfect crystal, since a real one's defects can outnumber so few carriers. At 300 and 600 K so few carriers cross the gap that they aren't given.", "The remaining notes are on the crystal's structure and ground state.", "Another structure of this formula, one from Alexandria in space group Cmc2_1, lies 24 meV per atom below the crystal."]}, "run_times": {"this_property": ["r²SCAN single point, 2 runs (10 atoms): 7 s (36 k-points) and 16 s (168 k-points) on 4 vCPUs.", "r²SCAN single point with band energies (10 atoms, 36 k-points, bands at 101 k-points): 8 s on 16 vCPUs (AMD EPYC).", "r²SCAN single point with band energies, 2 runs (10 atoms, 36 k-points): 8 s (bands at 28 k-points) and 12 s (bands at 15 k-points) on 4 vCPUs.", "r²SCAN+SOC single point with band energies, 3 runs (10 atoms, 36 k-points): from 17 s (bands at 52 k-points) to 65 s (bands at 169 k-points) on 16 vCPUs, summing to 1.9 min.", "r²SCAN+SOC single point with band energies, 3 runs (10 atoms, 36 k-points): from 62 s (bands at 196 k-points) to 1.8 min (bands at 197 k-points) on 16 vCPUs (Intel Xeon), summing to 4.2 min.", "BoltzTraP2, band interpolation and Boltzmann transport, 3 runs (10 atoms, 12 bands): from 17 s to 23 s (both of those: 887 irreducible k-points) on 4 vCPUs (AMD EPYC), summing to 60 s.", "BoltzTraP2, band interpolation and search for valleys (10 atoms, 12 bands, 304 irreducible k-points): 3 s on 4 vCPUs (AMD EPYC).", "Together these used 1.8 vCPU-hours."]}}